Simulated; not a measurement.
{"formula": "C13H15AlN2", "space_group": "P-1", "property": "relaxed structure and formation energy", "method": {"name": "r²SCAN+rVV10", "program": "dft", "known_error": "On molecular and organic crystals with hydrogen in our tests, none with a Hubbard U, it put 14 formation energies 0.1 eV per atom below their measured enthalpies, and made volumes 5% too small, on average. Its competing phases and elements may have used any of our builds. Put on one zero, their energies agreed within 0.13 meV per atom in nine of ten, but about one magnetic run in fifty ended in another state."}, "notes": ["The hull is built from a list of measured and predicted phases of these elements, in the same method. Most of those were relaxed by a learned potential and then loosely by DFT, which in a few left the potential's cell as it was.", "The formation energy leaves out zero-point energy, which matters with so much hydrogen.", "The cohesive energy is relative to free atoms, and not to free molecules.", "An organic compound can lie far above the hull and still keep, since its bonds change only over high barriers.", "The groups are judged by their atoms' distances, and leave out bonds to metals.", "A label such as N1 counts that element's sites, in the structure's order.", "Our list of phases has no other structure of this formula, so none was compared.", "In a crystal of molecules, the gap in r²SCAN+rVV10 was typically 35 to 45% narrower than by G₀W₀ in our tests."], "structure": {"cell": {"a": 7.855, "b": 8.55, "c": 9.358, "alpha": 107.18, "beta": 109.04, "gamma": 91.71}, "sites": [["N", "2i", 0.0387, 0.2095, 0.0287], ["N", "2i", 0.1704, 0.0257, 0.8701], ["H", "2i", 0.0113, 0.6984, 0.6948], ["H", "2i", 0.0235, 0.3785, 0.8251], ["H", "2i", 0.1281, 0.2889, 0.5929], ["H", "2i", 0.157, 0.5371, 0.5423], ["H", "2i", 0.2089, 0.0758, 0.2944], ["H", "2i", 0.2595, 0.022, 0.5412], ["H", "2i", 0.2987, 0.6261, 0.834], ["H", "2i", 0.2797, 0.8604, 0.7258], ["H", "2i", 0.3186, 0.4285, 0.0583], ["H", "2i", 0.3893, 0.9552, 0.3123], ["H", "2i", 0.42, 0.6761, 1.0391], ["H", "2i", 0.4072, 0.721, 0.5395], ["H", "2i", 0.3984, 0.1327, 0.2537], ["H", "2i", 0.4749, 0.7934, 0.9321], ["H", "2i", 0.4827, 0.6622, 0.2939], ["Al", "2i", 0.2018, 0.8884, 0.0145], ["C", "2i", 0.0835, 0.2658, 0.8002], ["C", "2i", 0.099, 0.1689, 0.8995], ["C", "2i", 0.0937, 0.383, 0.3005], ["C", "2i", 0.1414, 0.2151, 0.6713], ["C", "2i", 0.1344, 0.3482, 0.1595], ["C", "2i", 0.1896, 0.5158, 0.4347], ["C", "2i", 0.2141, 0.0671, 0.6416], ["C", "2i", 0.2249, 0.9764, 0.7429], ["C", "2i", 0.2776, 0.4525, 0.1615], ["C", "2i", 0.308, 0.0253, 0.2405], ["C", "2i", 0.3289, 0.6195, 0.434], ["C", "2i", 0.3597, 0.73, 0.9446], ["C", "2i", 0.3719, 0.5854, 0.2964]], "relaxed_in": "r²SCAN+rVV10", "before_relaxation": {"source": "a measured one from the Crystallography Open Database", "space_group": "P-1", "cell": {"a": 8.198, "b": 8.531, "c": 9.462, "alpha": 107.85, "beta": 106.44, "gamma": 94.05}, "sites": [["N", "2i", 0.032, 0.2035, 0.0279], ["N", "2i", 0.1723, 0.0335, 0.8723], ["H", "2i", 0.0053, 0.6833, 0.6974], ["H", "2i", 0.0069, 0.3504, 0.8155], ["H", "2i", 0.1113, 0.2784, 0.6037], ["H", "2i", 0.1599, 0.5365, 0.5235], ["H", "2i", 0.2327, 0.1053, 0.266], ["H", "2i", 0.2561, 0.0498, 0.5615], ["H", "2i", 0.2786, 0.6655, 0.8214], ["H", "2i", 0.2873, 0.8982, 0.7294], ["H", "2i", 0.3098, 0.4137, 0.0677], ["H", "2i", 0.3138, 0.9479, 0.2942], ["H", "2i", 0.3579, 0.6564, 0.9933], ["H", "2i", 0.3983, 0.6995, 0.5192], ["H", "2i", 0.4196, 0.0811, 0.2509], ["H", "2i", 0.4504, 0.7911, 0.942], ["H", "2i", 0.4716, 0.6335, 0.2899], ["Al", "2i", 0.1979, 0.8931, 0.01], ["C", "2i", 0.0661, 0.2581, 0.7976], ["C", "2i", 0.0911, 0.1663, 0.8979], ["C", "2i", 0.0917, 0.3808, 0.2984], ["C", "2i", 0.1272, 0.2155, 0.6723], ["C", "2i", 0.1322, 0.3405, 0.1588], ["C", "2i", 0.1901, 0.5121, 0.4302], ["C", "2i", 0.2119, 0.0807, 0.6469], ["C", "2i", 0.2308, 0.9924, 0.7477], ["C", "2i", 0.2773, 0.438, 0.1598], ["C", "2i", 0.3043, 0.0231, 0.2331], ["C", "2i", 0.3317, 0.6084, 0.4287], ["C", "2i", 0.3389, 0.7312, 0.9319], ["C", "2i", 0.3739, 0.5691, 0.2925]]}}, "values": {"formation_energy_eV_per_atom": -0.082, "energy_above_hull_meV_per_atom": 198, "cohesive_energy_eV_per_atom": 4.88, "band_gap_eV": 2.08, "gap_is_direct": false, "least_direct_gap_eV": 2.15, "density_g_per_cm3": 1.34, "volume_Å3_per_atom": 9.07, "magnetic_order": "none", "covalent_groups_of_non_metals_per_formula_unit": {"C11H9N2": 1, "CH3": 2}, "dimensions_of_bonding": 0, "is_polar": false, "nearest_neighbours_Å": {"H–C": 1.08, "N–C": 1.35, "N–Al": 1.91}, "neighbours": {"N1 and N2": "2 C at 1.35 to 1.40 Å (117 to 119° apart) and 1 Al at 1.91 to 2.00 Å", "H1, H2, H3, H4, H5, H6, H7, H8, H9, H10, H11, H12, H13, H14 and H15": "1 C at 1.08 to 1.10 Å", "Al": "2 N at 1.91 and 2.00 Å and 2 C at 1.97 and 1.98 Å [AlN₂C₂ tetrahedron, angles 103 to 114°]", "C1, C3, C4, C6, C7, C9, C11 and C13": "1 H at 1.08 to 1.09 Å and 2 C at 1.38 to 1.41 Å (C–C–C 118 to 121°)", "C2": "2 N at 1.35 and 1.39 Å and 1 C at 1.40 Å", "C5": "1 N at 1.40 Å and 2 C at 1.41 Å", "C8": "1 H at 1.08 Å, 1 N at 1.35 Å and 1 C at 1.38 Å (N–C–C 123°)", "C10 and C12": "3 H at 1.09 to 1.10 Å and 1 Al at 1.97 to 1.98 Å"}, "shortest_distances_of_other_pairs_Å": {"Al–Al": 3.73}, "lowest_mixture_of_other_formulas": [{"formula": "CH4", "space_group": "I-43m", "share_of_atoms": 0.484, "formation_energy_eV_per_atom": -0.258, "structure_is_from": "the Materials Project"}, {"formula": "C", "share_of_atoms": 0.323}, {"formula": "NH3", "space_group": "P2_13", "share_of_atoms": 0.129, "formation_energy_eV_per_atom": -0.365, "structure_is_from": "the Materials Project"}, {"formula": "AlN", "space_group": "P6_3mc", "share_of_atoms": 0.065, "formation_energy_eV_per_atom": -1.678, "structure_is_from": "the Materials Project"}], "energy_above_that_mixture_meV_per_atom": 198}, "measured": ["Measured at 180 K: a = 8.198 Å, b = 8.531 Å, c = 9.462 Å, α = 107.85°, β = 106.44° and γ = 94.05° (Armstrong et al., Journal of the Chemical Society, Dalton Transactions, 2001; COD 7010836). The relaxed volume is 5.6% smaller. In the measured cell, the relaxed fractional coordinates put every atom but H within 0.19 Å of its measured place, and every H within 0.59 Å. A measured place of H is often rough, above all where it was found with X-rays, which hardly see H and put it too near the atom that it is bonded to."], "notes_on_the_results": {"notes": ["DFT reaches this structure both by itself and after a learned potential has taken the relaxation's first steps. No distortion of lower symmetry was looked for, except any that an order of spins or orbitals brings, so the crystal may be unstable against one.", "Its volume ends 6% smaller than in the measured structure from which it began. The calculation leaves out thermal and zero-point expansion.", "The strongest bonds, judged by their lengths, form separate Al₂C₂₆N₄H₃₀ groups, and the shortest contact between those is H–H at 2.04 Å. Between atoms other than H it is C–C at 3.44 Å.", "The formation energy is relative to N₂ molecules, H₂ molecules, fcc Al and graphite.", "No moments survive from a start with parallel spins.", "The band gap is indirect, from the zone-boundary point k = (0.5, −0.5, 0) to the zone-boundary point k = (0.5, 0, −0.5). The least direct gap lies at a point near k = (−0.55, 0.33, 0.29). Here k is in the reciprocal axes of the conventional cell."]}, "run_times": {"relaxation_and_ground_state": ["The learned potential PET-MAD, first guess at the structure, which DFT may not use (62 atoms): 39 s on 4 vCPUs (Intel Xeon).", "r²SCAN+rVV10 single point, 2 runs (62 atoms, 18 k-points, spin-polarised): 14 to 15 s each on 16 vCPUs (AMD EPYC).", "r²SCAN+rVV10 relaxation, 5 runs (62 atoms): from 8 s (18 k-points, 2 steps) to 26 s (18 k-points, 15 steps) on 16 vCPUs (AMD EPYC), summing to 90 s.", "r²SCAN+rVV10 single point with band energies, 3 runs (62 atoms, 18 k-points): from 9 s (bands at 15 k-points) to 17 s (bands at 59 k-points) on 16 vCPUs (AMD EPYC), summing to 40 s.", "Together these used 45 vCPU-minutes."]}}